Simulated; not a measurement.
{"formula": "Ni19Ge12", "space_group": "C2", "property": "orbital make-up of the electronic states", "method": {"name": "r²SCAN, with Löwdin's projections of the states", "program": "our DFT code", "known_error": "In our tests on 61 crystals, our DFT code and VASP agreed within 0.05 eV on a centre and 1 point on a share nine times in ten, but another choice of orbitals often changes a share by 10 to 60% of itself, and typically moves a centre by 0.1 eV, or by 0.3 for an early metal's d and 0.7 for a metal's p."}, "notes": ["Our DFT code projects the states on free atoms' orbitals, made orthogonal by Löwdin's method, and our own script averages over energy, so counts and shares are approximate.", "A shell's centre is the mean energy of the middle 80% of its filled states, over all its element's atoms, and its marks are the means around their 10% and 90% points. Its count includes its share of the bonds, so a formally empty shell has one too.", "Energies are from the Fermi level, and states are counted down to −12 eV, or −17 for Ge 4s and Ge 4p. A shell may have gaps between its marks, so its centre is a mean and needn't be a level. Weight in a distant band can pull a mark far out, and the centre too.", "Densities of states are of both spins, and are converged to about 5%, except beside narrow peaks and in dips. Those at the Fermi level are averaged over about 0.1 eV, so beside a steep edge they take in its tail.", "The rest of the states lies in shells that aren't named, such as most elements' outer s, or in no orbital, as between the atoms. Most metals' empty p shells aren't projected on, so their neighbours' counts and shares take in part of that weight."], "values": {"filled_shells": {"Ni 3d": {"electrons_per_atom": 8.9, "centre_eV": -2.27, "lower_mark_eV": -4.2, "upper_mark_eV": -1.0}, "Ge 4s": {"electrons_per_atom": 1.5, "centre_eV": -9.62, "lower_mark_eV": -11.7, "upper_mark_eV": -4.7}, "Ge 4p": {"electrons_per_atom": 3.0, "centre_eV": -4.42, "lower_mark_eV": -7.7, "upper_mark_eV": -1.6}}, "states_at_the_fermi_level_per_eV_per_atom": 0.57, "mean_states_per_eV_per_atom_in_ranges_from_the_fermi_level": {"−1.5 to 0 eV": 1.14, "−0.3 to 0 eV": 0.58, "0 to 0.3 eV": 0.49, "0 to 1.5 eV": 0.37}, "shares_at_the_fermi_level_percent": {"Ni 3d": 70, "Ge 4p": 23, "Ge 4s": 3, "the rest": 5}, "states_at_the_fermi_level_per_eV_per_atom_of_its_element": {"Ni 3d": 0.65, "Ge 4s": 0.043, "Ge 4p": 0.34}}, "structure": {"cell": {"a": 11.53, "b": 6.644, "c": 9.98, "beta": 90.02}, "sites": [["Ni", "2a", 0, 0, 0], ["Ni", "4c", -0.0007, 0.3291, 0.2417], ["Ni", "4c", 0.0046, 0.67, 0.626], ["Ni", "4c", 0.0126, 0.6636, 0.8773], ["Ni", "4c", 0.1591, 0.1526, 0.6257], ["Ni", "4c", 0.1602, 0.161, 0.374], ["Ni", "4c", 0.1658, 0.8267, 0.2478], ["Ni", "4c", 0.1702, 0.4976, 0.4995], ["Ni", "4c", 0.172, 0.1479, 0.8768], ["Ni", "4c", 0.1778, 0.1732, 0.1238], ["Ge", "2a", 0, 0.35, 0], ["Ge", "2b", 0, 0.3075, 0.5], ["Ge", "4c", 0.0154, 0.9795, 0.7524], ["Ge", "4c", 0.1492, 0.8449, 0.4979], ["Ge", "4c", 0.1683, 0.5241, 0.7478], ["Ge", "4c", 0.1754, 0.8233, 0.0041], ["Ge", "4c", 0.1817, 0.4791, 0.2518]], "relaxed_in": "r²SCAN", "starting_structure": "a calculated one from the Materials Project"}, "ground_state": {"method": "r²SCAN", "program": "our DFT code", "energy_above_hull_meV_per_atom": 1, "magnetic_order": "none"}, "notes_on_the_results": {"notes": ["Within 1.5 eV of the Fermi level the density of states, per eV and atom and averaged over about 0.1 eV, is highest (2.73) at −1.40 eV. Within 1.5 eV of the Fermi level it is lowest (0.31) at the upper end of that range."]}, "run_times": {"this_property": ["Our DFT code, r²SCAN single point with density of states (31 atoms, 144 k-points, 1,008-point k-mesh for the density of states): 14 min on 16 vCPUs (AMD EPYC)."]}}